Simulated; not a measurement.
{"formula": "U2O2IBr", "space_group": "P4mm", "property": "band gap", "method": {"name": "HSE06, without phonons or spin–orbit coupling", "program": "dft", "known_error": "We have no test on such magnets, and in our tests on four magnetic dioxides of actinides HSE06 missed the measured gap by 0.3 eV on average."}, "notes": ["Whether the gap is direct is judged in the zone of the magnetic cell, which is twice as large as the crystal's primitive cell and folds its bands.", "Spin–orbit coupling, which is left out, splits a partly filled f shell, and may change this gap markedly.", "The remaining notes are on the crystal's structure and ground state.", "A partly filled 5f shell has several states in r²SCAN, and a calculation can end in one that is up to 0.1 eV per atom above the lowest, with another gap and another ranking of the magnetic orders.", "The ground state's moments on uranium are the spins alone, without the orbital moments that spin–orbit coupling brings. The real moments on uranium, and their order, may be quite different, or they may vanish.", "r²SCAN puts the filled 5f levels of uranium too high and the empty ones too low, so the real gap may be much wider than r²SCAN's, as it was by 1.5 to 2 eV in our tests of three dioxides.", "r²SCAN+rVV10 can choose the wrong magnetic order, or give one to a crystal that really has none."], "caution": "The crystal's structure or ground state is in some doubt; see the notes after the results.", "structure": {"cell": {"a": 4.016, "c": 8.438}, "sites": [["U", "1a", 0, 0, 0], ["U", "1b", 0.5, 0.5, 0.2957], ["O", "2c", 0.5, 0, 0.1494], ["I", "1a", 0, 0, 0.5094], ["Br", "1b", 0.5, 0.5, 0.8262]], "relaxed_in": "r²SCAN+rVV10", "starting_structure": "a calculated one from the Open Quantum Materials Database"}, "values": {"band_gap_eV": 1.9, "gap_type": "indirect", "least_direct_gap_eV": 2.17, "band_gap_with_spin_orbit_eV": null}, "ground_state": {"method": "r²SCAN+rVV10", "program": "dft", "energy_above_hull_meV_per_atom": 6, "band_gap_eV": 0.98, "band_gap_with_spin_orbit_eV": 0.8, "magnetic_order": "antiferromagnetic"}, "notes_on_the_results": {"notes": ["HSE06 with spin–orbit coupling isn't set up here for magnets. The change that the coupling makes in r²SCAN+rVV10 would leave a gap of 1.72 eV, but what it does to this partly filled shell there needn't hold in HSE06.", "The remaining notes are on the crystal's structure and ground state.", "In its magnetic order, a distortion strains the crystal by up to 2.0%, which is averaged out in the structure that is given."]}, "run_times": {"this_property": ["HSE06 single point with band energies, 2 runs (12 atoms, 45 k-points, bands at 11 k-points, spin-polarised): 9.7 to 17 min each on 16 vCPUs.", "PBEsol+U single point, 2 runs (12 atoms, 8 k-points, spin-polarised): 11 to 54 s each on 4 vCPUs.", "PBEsol+U search for the lowest filling of the orbitals (12 atoms, 8 k-points, spin-polarised, light settings): 90 s on 4 vCPUs (AMD EPYC).", "Together these used 7.3 vCPU-hours."]}}